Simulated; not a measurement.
{"formula": "Hf7ZrO16", "space_group": "P1", "property": "point defect", "of": {"defect": "Er on Zr's site"}, "method": {"name": "HSE06 supercell at one k-point, with the atoms held where r²SCAN left them after a search in PBEsol, and corrected for its size, with the 4f electrons of Er held in the core, as many as Er³⁺ has", "program": "VASP 6.6.1, with our DFT code for the band gap and the permittivities, and pydefect 0.10.1 for the correction", "known_error": "This sort of defect wasn't checked systematically, but donors' levels deeper than 0.1 eV were 0.3 eV from measured ones on average, and anion vacancies' 0.5 eV; any level at which the 4f shell of Er gains or loses an electron is missing, and so is any charge that needs one; it binds localised holes less deeply than our study in r²SCAN, by up to 2 eV in the widest gaps."}, "notes": ["Charges from +3 to −1 were calculated, in a supercell of 96 atoms whose images lie 10.1 Å apart. There, at one mean-value k-point, away from Γ, VASP relaxed 13 defect structures with PBEsol, and then, with r²SCAN, the best at each charge that the defect held. A relaxation stops, often at its first step in the second functional, once it is predicted to gain under 4 meV more in the first or 8 meV in the second, and that gain is counted. One that runs out of steps may have up to 50 meV left. The size correction (after Kumagai and Oba) uses a static permittivity of 20 to 24 by axis.", "The 4f electrons of Er are held in the core, so any band edge, level or trapping that they would bring is left out.", "This Er has no valence electron left to give once the defect's charge is −1, so at +1 the further holes are on the host's atoms, some of which may have formed a new bond. Only the nearest neighbours are listed, so longer bonds may be left out.", "The remaining notes are on the crystal's structure and ground state.", "The gap in r²SCAN is typically 20 to 30% too narrow, by our tests."], "caution": "Some of these results are doubtful; see the notes after them.", "structure": {"cell": {"a": 7.137, "b": 7.146, "c": 7.276, "alpha": 119.25, "beta": 119.16, "gamma": 90.33}, "sites": [["Hf", "1a", 0, 0, 0], ["Hf", "1a", 0.0167, 0.0165, 0.4999], ["Hf", "1a", 0.0326, 0.5323, 0.5653], ["Hf", "1a", 0.0493, 0.5493, 0.065], ["Hf", "1a", 0.4997, 0.4991, 0.0001], ["Hf", "1a", 0.5324, 0.0313, 0.5646], ["Hf", "1a", 0.5497, 0.0486, 0.0646], ["Zr", "1a", 0.5174, 0.5161, 0.5013], ["O", "1a", 0.0004, 0.8604, 0.6645], ["O", "1a", 0.1216, 0.3709, 0.7642], ["O", "1a", 0.1782, 0.928, 0.3012], ["O", "1a", 0.1861, 0.5481, 0.398], ["O", "1a", 0.3207, 0.1787, 0.1639], ["O", "1a", 0.3693, 0.7268, 0.8975], ["O", "1a", 0.389, 0.1384, 0.8005], ["O", "1a", 0.4096, 0.6602, 0.2634], ["O", "1a", 0.5011, 0.359, 0.6654], ["O", "1a", 0.6224, 0.8726, 0.7653], ["O", "1a", 0.6784, 0.4272, 0.2992], ["O", "1a", 0.6877, 0.0481, 0.3991], ["O", "1a", 0.8202, 0.6811, 0.1643], ["O", "1a", 0.8688, 0.2279, 0.8988], ["O", "1a", 0.8918, 0.6402, 0.802], ["O", "1a", 0.9104, 0.1598, 0.2646]], "relaxed_in": "r²SCAN", "starting_structure": "an ordered model of a disordered alloy, made by putting other elements into a structure from the Materials Project or the Crystallography Open Database and relaxing it with the learned potential PET-OMat"}, "values": {"host_band_gap_eV": 5.91, "stable_charges": [1, -1], "transition_levels": [{"charges": "+1/-1", "above_valence_band_eV": 0.72, "below_conduction_band_eV": 5.18}]}, "ground_state": {"method": "r²SCAN", "program": "our DFT code", "energy_above_hull_meV_per_atom": 20, "magnetic_order": "none"}, "notes_on_the_results": {"notes": ["VASP then ran HSE06 on three of the defect's structures and on the perfect cell, with the atoms held. Those are the states that were stable in r²SCAN or might become so, and the hybrid hasn't tested any other charge. The valence-band top is the perfect cell's highest level, moved by r²SCAN's step from its k-point to the true top, and the gap of 5.9 eV is HSE06's by our DFT code. These values leave out spin–orbit coupling, which narrows the ground state's gap by 0.04 eV.", "As the Fermi level rises through the gap, the defect's charge goes from +1 to −1. (+1/−1) lies 0.72 eV above the valence-band top and 5.18 eV below the conduction-band bottom. It takes more than one electron at once (negative U), and there the charge 0 lies 0.18 eV higher.", "Counting from the valence-band top, the study from r²SCAN's energies, in the same gap, has (+1/0) unsettled at 0.36 eV; (0/−1) at 0.80 eV. That study's energy at a charge of 0 isn't plain r²SCAN's, whose self-interaction tends to spread a carrier. The trapped hole's energy is taken from its orbital, as calculated in the same structure without that carrier.", "At a charge of −1, it has 7 O at 2.14 to 2.34 Å, where Zr had 7 O at 2.04 to 2.26 Å. At a charge of +1, it has 7 O at 2.09 to 2.35 Å, where Zr had 7 O at 2.04 to 2.26 Å, and lies 0.3 Å off the site, and one O atom has moved 0.9 Å off its site.", "At a charge of +1, HSE06 leaves a force of 1.0 eV/Å, net of any in the perfect cell, on an atom, so that state might gain up to some tenths of an eV by relaxing. With self-interaction taken out, the study in r²SCAN traps a hole 0.80 eV from the valence-band top, at a charge of 0. Methods can differ by half an eV or more on such a carrier, even on one structure.", "HSE06 often makes so wide a gap too narrow, by a few tenths of an eV or, in the widest, by over 2 eV, so levels may lie further from one edge or both than is given, and one just inside the true gap may be missed."]}, "run_times": {"this_property": ["Our DFT code, r²SCAN single point (24 atoms, 48 k-points): 9 s on 16 vCPUs (AMD EPYC).", "Our DFT code, HSE06 single point with band energies (24 atoms, 3×3×3 k-mesh, bands at 3 k-points): 2.9 min on 16 vCPUs (AMD EPYC).", "Our DFT code, r²SCAN single point with band energies (24 atoms, 4×4×4 k-mesh, bands at 4 k-points): 17 s on 16 vCPUs (AMD EPYC).", "Our DFT code, r²SCAN DFPT Γ-point phonons, permittivity and Born charges with their ground state (24 atoms, 48 k-points, 48-point k-mesh for the density and further k-points of its own for the field's response): 2.4 min on 16 vCPUs (AMD EPYC).", "pydefect, finite-size charge corrections, 23 runs: 2 to 3 s each on 4 vCPUs, summing to 55 s.", "Its runs, timed or not, include those on the perfect crystal, and the semilocal search for the defect's structures."]}}